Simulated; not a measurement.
{"formula": "Cu2MoO4(SeO3)", "space_group": "P2_1/c", "property": "refractive index and optical absorption", "method": {"name": "r²SCAN+rVV10 by independent particles, moved to HSE06's gap, without excitons, local fields, phonons or spin–orbit coupling", "program": "dft", "known_error": "We have no test on magnets, and in our tests on 54 other crystals with direct gaps over 1.2 eV, it missed the refractive index measured below the gap by 3% on average."}, "notes": ["The onsets share the error of HSE06's gap. In our tests on nine magnetic oxides of copper, HSE06's gap was always wider than the measured one, by 1.4 eV on average.", "Coordinates of k are in the reciprocal axes of the conventional cell.", "The remaining notes are on the crystal's structure and ground state.", "r²SCAN binds monovalent Cu in oxides too weakly against divalent Cu and the metal, by about 0.1 eV for each Cu atom in our test against measurement. So it makes Cu₂O unstable against CuO and Cu, though the real one is stable.", "Without a U, the gap in r²SCAN+rVV10 of a compound with moments on an open d shell can be several times too narrow.", "r²SCAN+rVV10 can choose the wrong magnetic order, or give one to a crystal that really has none."], "caution": "Some of these results are doubtful; see the notes after them.", "values": {"refractive_index_at_long_wavelengths": 2.04, "electronic_permittivity": 4.15, "refractive_index_at_589_nm": 2.1, "refractive_index_at_589_nm_by_polarisation": {"perpendicular to the bc plane": 2.0, "along b": 2.12, "along c": 2.18}, "birefringence_at_long_wavelengths": 0.165, "birefringence_at_589_nm": 0.189, "abbe_number": 21, "onset_of_direct_absorption_at_1_per_μm_eV": 3.51, "onset_above_band_gap_eV": 0.05, "onset_of_direct_absorption_at_10_per_μm_eV": 3.95, "direct_absorption_at_589_nm_per_μm": 0, "efficiency_of_an_ideal_solar_cell_0.5_μm_thick_by_direct_absorption_percent": 1.2}, "structure": {"cell": {"a": 8.055, "b": 8.986, "c": 8.349, "beta": 104.83}, "sites": [["Cu", "4e", 0.1858, 0.008, 0.4728], ["Cu", "4e", 0.1882, 0.0073, 0.1192], ["Mo", "4e", 0.3792, 0.7082, 0.343], ["Se", "4e", 0.184, 0.1736, 0.7952], ["O", "4e", 0.0645, 0.1146, 0.6065], ["O", "4e", 0.0646, 0.109, 0.9222], ["O", "4e", 0.1129, 0.1418, 0.2788], ["O", "4e", 0.2832, 0.6053, 0.8206], ["O", "4e", 0.3192, 0.6022, 0.16], ["O", "4e", 0.3275, 0.6075, 0.5047], ["O", "4e", 0.3995, 0.2295, 0.1071]], "relaxed_in": "r²SCAN+rVV10", "starting_structure": "a measured one from the Crystallography Open Database"}, "ground_state": {"method": "r²SCAN+rVV10", "program": "dft", "energy_above_hull_meV_per_atom": 19, "magnetic_order": "antiferromagnetic"}, "notes_on_the_results": {"notes": ["Every transition is moved up by 2.29 eV, which makes the least direct gap 3.51 eV, as in HSE06. The band gap in HSE06 is 3.46 eV, and without phonons nothing is absorbed between the two.", "The transition across r²SCAN+rVV10's least direct gap, at the zone-boundary point k = (0.5, 0, 0), is weak: its Kane energy 2|p|²/m is 0.03 eV, as a mean over polarisations. No transition at that point up to 3.0 eV higher has a mean Kane energy of 1 eV.", "Some polarisation reaches 1 per μm at 3.51 eV, and at 3.72 eV all of them do, a spread of 0.21 eV. The first polarisation lies at 30° from a and the last along b, 90° apart.", "Up to 11 eV, the mean ε₂, smoothed, has peaks of 2.1 at 4.4 eV and 5.1 at 8.4 eV.", "The shift exceeds the gap that it corrects, so the strength of the absorption near the edge is uncertain. Where that absorption is strong, the index is uncertain too, even at long wavelengths. In a magnet one shift for all transitions is crude, and those within an ion's own shell, which colour many such crystals, are missing. Local fields would lower the index and the absorption most for light polarised perpendicular to its layers. In our tests on four layered semiconductors, that index less the one within the layers was 0.2 to 0.6 too high, so a large birefringence may be half the real one, and a small one many times too small or of the wrong sign."]}, "run_times": {"this_property": ["HSE06 single point with band energies (44 atoms, 12 k-points, bands at 6 k-points, spin-polarised): 2.0 min on 32 vCPUs (AMD EPYC).", "r²SCAN+rVV10 single point with independent-particle optics, 2 runs (44 atoms, 72 k-points, spin-polarised): 3.5 min (1 k-point for the optics, 76 empty bands) and 1.7 h (147 empty bands) on 16 vCPUs (AMD EPYC).", "Together these used 29 vCPU-hours."]}}